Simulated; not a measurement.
{"formula": "Y10Sn4C3", "space_group": "I4/mmm", "property": "Mössbauer parameters", "of": {"nucleus": "119Sn"}, "method": {"name": "r²SCAN", "program": "dft", "known_error": "In our tests its isomer shifts missed 27 measured ones by 0.12 mm/s on average, and its splittings were typically a quarter off, and too large for tin(II)."}, "notes": ["The parameters are for atoms at rest. Velocities are for the γ ray of 23.87 keV. The splitting has the sign of eQVzz, for the excited level's tabulated quadrupole moment Q of −132 mb (Stone, IAEA, INDC(NDS)-0833, 2021). A site's number counts its element's sites in the structure's order.", "The isomer shift is against CaSnO₃ or SnO₂, from the density at the nucleus by a straight line that is fitted to the measured shifts of 27 sites. How well it ranks similar crystals hasn't been tested.", "Spin–orbit coupling is left out, which can move the gradients at and beside Sn. In our tests it moved some heavy elements' by next to nothing, and Bi's in Bi₂Se₃ by over half."], "values": {"sites": {"Sn1": {"isomer_shift_mm_per_s": 1.74, "quadrupole_splitting_mm_per_s": 0.58, "Vzz_1e21_V_per_m2": -6.94, "asymmetry": 0, "Vzz_axis": "along c (towards a neighbouring Y)"}, "Sn2": {"isomer_shift_mm_per_s": 1.64, "quadrupole_splitting_mm_per_s": 0.07, "Vzz_1e21_V_per_m2": -0.8, "asymmetry": 0, "Vzz_axis": "along c"}}, "mean_isomer_shift_mm_per_s": 1.69}, "structure": {"cell": {"a": 4.858, "c": 35.298}, "sites": [["Y", "4c", 0, 0.5, 0], ["Y", "4e", 0, 0, 0.0694], ["Y", "4e", 0, 0, 0.2102], ["Y", "8g", 0, 0.5, 0.1385], ["Sn", "4e", 0, 0, 0.2999], ["Sn", "4e", 0, 0, 0.4313], ["C", "2a", 0, 0, 0], ["C", "4e", 0, 0, 0.1398]], "relaxed_in": "r²SCAN", "starting_structure": "a calculated one from the Alexandria database"}, "ground_state": {"method": "r²SCAN", "program": "dft", "energy_above_hull_meV_per_atom": 0, "magnetic_order": "none"}, "notes_on_the_results": {"notes": ["By Löwdin's projections, Sn1's valence shell holds 1.40 s and 3.42 p electrons, of which the p orbital along the axis of Vzz holds 1.19 electrons, and the two across it 1.12 each on average; Sn2's valence shell holds 1.36 s and 3.31 p electrons, of which the p orbital along the axis of Vzz holds 1.11 electrons, and the two across it 1.10 each on average. These counts move charge from anions to cations, so they compare only between sites with like neighbours, and to about 0.03 electron. In our tests an imbalance of under 0.2 electron followed the gradient poorly. In a few test crystals an s electron was worth about +3.6 mm/s of shift, and a p electron −0.4."]}, "run_times": {"this_property": ["r²SCAN single point with electric field gradients (17 atoms, 484 k-points): 19 s on 16 vCPUs (AMD EPYC).", "r²SCAN single point with electric field gradients (17 atoms, 200 k-points): 27 s on 4 vCPUs (AMD EPYC).", "r²SCAN single point (17 atoms, 200 k-points): 35 s on 4 vCPUs (AMD EPYC).", "Together these used 9.2 vCPU-minutes."]}}